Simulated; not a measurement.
{"formula": "MoO3", "space_group": "P6/mmm", "property": "lattice thermal conductivity", "of": {"temperature_K": 300}, "method": {"name": "harmonic phonons by finite displacements in r²SCAN", "program": "Our DFT code for the forces and phonopy 4.13 for the interpolation, with our own scripts for the force constants and sums", "known_error": "In our tests of r²SCAN, 11 of 136 crystals with a measured structure had an imaginary mode, and in 7 crystals whose lowest mode was at 20i to 73i cm⁻¹, VASP's lay within 9 cm⁻¹ of it."}, "caution": "Some of these results are doubtful; see the notes after them.", "structure": {"cell": {"a": 7.375, "c": 3.79}, "sites": [["Mo", "3f", 0.5, 0, 0], ["O", "3g", 0.5, 0, 0.5], ["O", "6l", 0.2149, 0.4298, 0]], "relaxed_in": "r²SCAN", "starting_structure": "a calculated one from the Alexandria database"}, "values": {"conductivity_W_per_m_K": null}, "ground_state": {"method": "r²SCAN", "program": "our DFT code", "energy_above_hull_meV_per_atom": 111, "magnetic_order": "none"}, "notes_on_the_results": {"notes": ["No conductivity was calculated, since the Boltzmann equation needs every phonon to be real.", "With so small a gap the electrons are smeared by 0.15 eV, as a metal's are, which can put some of them across it.", "There are imaginary modes at 6 of the 6 wavevectors that were calculated. The lowest calculated mode is 461i cm⁻¹ at Γ. It has 68% of its kinetic energy on O and 32% on Mo, and moves the atoms mostly along c. O moves furthest. So the crystal would distort at 0 K.", "The remaining notes are on the crystal's structure and ground state.", "The crystal lies 111 meV per atom above another structure of this formula, one from the Materials Project in space group P2_1/c.", "Another structure of this formula, a measured one (COD 9014987) in space group Pnma, lies 83 meV per atom below the crystal.", "In r²SCAN, a gap as narrow as this crystal's is often half the real one, or less."]}, "run_times": {"this_property": ["Our DFT code, r²SCAN single point (12 atoms, 432 k-points): 13 s on 4 vCPUs (AMD EPYC).", "Our DFT code, r²SCAN single point, 30 runs: from 18 s (12 atoms, 432 k-points) to 2.0 min (48 atoms, 108 k-points) on 16 vCPUs (AMD EPYC), summing to 26 min.", "phonopy, phonon spectrum and thermal properties from given force constants (12 atoms): 2 s on 4 vCPUs (AMD EPYC).", "phonopy, phonon density of states from given force constants (12 atoms): 2 s on 4 vCPUs (AMD EPYC).", "Together these used 6.8 vCPU-hours."]}}